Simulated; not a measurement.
{"formula": "Ag4Au5", "space_group": "I4/mmm", "property": "orbital make-up of the electronic states", "method": {"name": "r²SCAN, with Löwdin's projections of the states", "program": "our DFT code", "known_error": "In our tests on 61 crystals, our DFT code and VASP agreed within 0.05 eV on a centre and 1 point on a share nine times in ten, but another choice of orbitals often changes a share by 10 to 60% of itself, and typically moves a centre by 0.1 eV, or by 0.3 for an early metal's d and 0.7 for a metal's p."}, "notes": ["Our DFT code projects the states on free atoms' orbitals, made orthogonal by Löwdin's method, and our own script averages over energy, so counts and shares are approximate.", "A shell's centre is the mean energy of the middle 80% of its filled states, over all its element's atoms, and its marks are the means around their 10% and 90% points. Its count includes its share of the bonds, so a formally empty shell has one too.", "Energies are from the Fermi level, and states are counted down to −12 eV. A shell may have gaps between its marks, so its centre is a mean and needn't be a level. Weight in a distant band can pull a mark far out, and the centre too.", "Densities of states are of both spins, and are converged to about 5%, except beside narrow peaks and in dips. Those at the Fermi level are averaged over about 0.1 eV, so beside a steep edge they take in its tail.", "These states are calculated without spin–orbit coupling, which would split Au 5d."], "caution": "Some of these results are doubtful; see the notes after them.", "structure": {"cell": {"a": 10.099, "c": 3.092}, "sites": [["Ag", "8i", 0.3349, 0, 0], ["Au", "2a", 0, 0, 0], ["Au", "8h", 0.3324, 0.3324, 0]], "relaxed_in": "r²SCAN", "starting_structure": "a calculated one from the Alexandria database"}, "values": {"filled_shells": {"Ag 4d": {"electrons_per_atom": 9.9, "centre_eV": -4.67, "lower_mark_eV": -6.1, "upper_mark_eV": -3.2}, "Au 5d": {"electrons_per_atom": 9.8, "centre_eV": -4.29, "lower_mark_eV": -6.2, "upper_mark_eV": -2.6}}, "states_at_the_fermi_level_per_eV_per_atom": 0.28, "mean_states_per_eV_per_atom_in_ranges_from_the_fermi_level": {"−1.5 to 0 eV": 0.25, "−0.3 to 0 eV": 0.27, "0 to 0.3 eV": 0.27, "0 to 1.5 eV": 0.26}, "shares_at_the_fermi_level_percent": {"Au 5d": 17, "Ag 4d": 7, "the rest": 77}, "states_at_the_fermi_level_per_eV_per_atom_of_its_element": {"Ag 4d": 0.042, "Au 5d": 0.085}}, "ground_state": {"method": "r²SCAN", "program": "our DFT code", "energy_above_hull_meV_per_atom": 56, "magnetic_order": "none"}, "notes_on_the_results": {"notes": ["Within 1.5 eV of the Fermi level the density of states, per eV and atom and averaged over about 0.1 eV, is highest (0.28) at the Fermi level. Within 1.5 eV of the Fermi level it is lowest (0.23) at −0.75 eV.", "The rest of the states lies in shells that aren't named, such as most elements' outer s, or in no orbital, as between the atoms. At the Fermi level it is so large that the named shells are a poor description. Most metals' empty p shells aren't projected on, so their neighbours' counts and shares take in part of that weight.", "The remaining notes are on the crystal's structure and ground state.", "Another structure of this formula, one from Alexandria in space group I4/mmm too, with much the same sites, lies 45 meV per atom below the crystal."]}, "run_times": {"this_property": ["Our DFT code, r²SCAN single point with density of states (9 atoms, 12×12×12 k-mesh, 22×22×22 k-mesh for the density of states): 57 s on 16 vCPUs (Intel Xeon)."]}}